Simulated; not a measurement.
{"formula": "MgPdTe", "space_group": "C2", "property": "Bader charges", "method": {"name": "r²SCAN, with Bader's analysis of the density", "program": "our DFT code", "known_error": "In our tests on over 100 crystals, our DFT code's and VASP's mean charges of an element differed by 0.01 e in the median, and by about 0.3 e at most, in perchlorates, where our DFT code's match a calculation with all the electrons."}, "notes": ["A Bader charge is not an oxidation state: in a salt it's usually smaller, and in an alloy it also counts how the atoms share the space.", "Our own script averages the atoms' charges, and gives any maximum of the density on a bond between two like atoms of a non-metal or metalloid to those atoms.", "The values leave out spin–orbit coupling."], "caution": "The crystal's structure or ground state is in some doubt; see the notes after the results.", "structure": {"cell": {"a": 7.958, "b": 4.633, "c": 7.542, "beta": 113.41}, "sites": [["Mg", "2a", 0, 0, 0], ["Mg", "2b", 0, 0.4108, 0.5], ["Pd", "4c", 0.1315, 0.5246, 0.8982], ["Te", "4c", 0.2463, 0.9289, 0.7115]], "relaxed_in": "r²SCAN", "starting_structure": "a calculated one from the Alexandria database"}, "values": {"mean_charges_e": {"Mg": 1.62, "Pd": -0.79, "Te": -0.83}, "mean_basin_volumes_Å3": {"Mg": 6.5, "Pd": 22.2, "Te": 35.1}}, "ground_state": {"method": "r²SCAN", "program": "our DFT code", "energy_above_hull_meV_per_atom": 83, "magnetic_order": "none"}, "notes_on_the_results": {"notes": ["The remaining notes are on the crystal's structure and ground state.", "Another structure of this formula, one from OQMD in space group F-43m, lies 45 meV per atom below the crystal.", "Without spin–orbit coupling, a narrow gap in r²SCAN of a compound of Sb, Te, Hg or Tl can be too wide as well as too narrow."]}, "run_times": {"this_property": ["Our DFT code, r²SCAN single point with Bader charges (6 atoms, 300 k-points): 36 s on 4 vCPUs (Intel Xeon)."]}}